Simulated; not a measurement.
{"material": "amorphous Si₀.₆Nb₀.₄O₁.₆N₀.₄ on GaN", "family": "amorphous insulators on GaN and silicon carbide", "design": {"channel": "GaN", "host": "Si", "guest": "Nb", "share": 0.4, "nitrogen": 0.2}, "what": "one periodic stack of amorphous Si₀.₆Nb₀.₄O₁.₆N₀.₄ and GaN(0001), with two interfaces", "formula": "Ga120Nb16H18N138O70Si24", "method": "Quenched from the melt with the learned potential PET-MAD, and partly relaxed in r²SCAN with the channel's inner planes held. The barriers use this stack's line-up, HSE06 edges for the channel, and dielectric-dependent PBE0 edges for the vibrating glass. The channel is two mirrored halves, whose backs are capped with hydrogen and face each other across a gap.", "check_against_measurements": {"summary": "Barriers for holes were compared with 18 photoemission values from three groups, mostly of simple oxides on GaN. A change of insulator within one group's values was 0.63 eV off, against 1.03 eV for predicting no change, but among the metal oxides alone it was hardly better than predicting no change. Barriers for electrons failed the same check (1.6 eV off, no better than no change), and oxynitrides, the interface's own dipole and the other properties are unchecked.", "properties": {"barrier for holes": {"bar": "missed, with an error in a change of 0.63 eV, where 0.5 was allowed and predicting no change gives 1.03", "least_change_taken_as_resolved": "0.65 eV"}}, "failed": {"barrier for electrons": "an error in a change of 1.63 eV, against a bar of 0.50 and 1.60 for predicting no change"}}, "known_limit": "Against 12 measured cases on GaN and SiC, ten of this method's conduction edges were within about 0.8 eV, as often high as low. MgO's was about 3 eV too low, and that of an oxide of Al and Ti 1.5 eV too high. So a change in the barrier for electrons between insulators was no better than predicting none.", "caveats": ["By our own rule, a cell is partly crystallised if its cations' strongest Bragg peak is over half a perfect crystal's. Glassy ones have 0.15 to 0.4 of it, and some lie between.", "The hybrid's gaps of these glasses can miss those of real films by about 2 eV either way. Silica's is 9.9 eV against a measured 8.9 (Afanas'ev and Stesmans, 2000), and MgO's barriers on GaN are 2.3 eV for holes and 0.1 for electrons, against a measured 1.2 and 2.8 (Supardan and colleagues, 2019)."], "against_photoemission": "This very pair wasn't compared. In the check's SiO₂ on GaN, the barrier for holes is within 0.1 eV of the median of 2 series of measurements (whose values span 1.2 eV). Nitrogen moves the valence edge, and this design may miss by another amount.", "quench_ps": 13.8, "partly_crystallised": false, "strongest_bragg_peak_of_the_cations": 0.195, "barriers_ev": {"electrons": 1.569, "holes": 0.472}, "r2scan_gap_at_one_k_point_ev": 1.801, "largest_force_left_ev_angstrom": 0.605, "structure_from_learned_potential": {"lattice_angstrom": [[9.567, 5.524, 0.0], [-9.567, 5.524, 0.0], [0.0, 0.0, 47.246]], "sites_fractional": [["Ga", 0.0025, 0.4997, 0.5882], ["Ga", 0.1608, 0.8332, 0.5987], ["Ga", 0.9872, 0.9908, 0.5948], ["Ga", 0.1643, 0.3342, 0.5948], ["Ga", 0.3516, 0.6758, 0.5952], ["Ga", 0.3245, 0.1592, 0.5943], ["Ga", 0.5014, 0.4966, 0.5925], ["Ga", 0.6526, 0.8307, 0.5936], ["Ga", 0.4958, 0.0049, 0.5892], ["Ga", 0.6635, 0.3312, 0.5922], ["Ga", 0.8331, 0.6672, 0.5917], ["Ga", 0.8271, 0.1597, 0.592], ["N", 0.1741, 0.6685, 0.5843], ["N", 0.3216, 0.9926, 0.5795], ["N", 0.1566, 0.1634, 0.582], ["N", 0.3366, 0.5019, 0.5813], ["N", 0.4977, 0.839, 0.5769], ["N", 0.4931, 0.3283, 0.5801], ["N", 0.6648, 0.6669, 0.5808], ["N", 0.8237, 0.9898, 0.5792], ["N", 0.6681, 0.1713, 0.5786], ["N", 0.8351, 0.5006, 0.5797], ["N", 0.0004, 0.8302, 0.5799], ["N", 0.9971, 0.3308, 0.58], ["Ga", 0.1703, 0.6702, 0.5395], ["Ga", 0.3306, 0.9986, 0.5387], ["Ga", 0.165, 0.1658, 0.5398], ["Ga", 0.3337, 0.5005, 0.5392], ["Ga", 0.5003, 0.8339, 0.5371], ["Ga", 0.4982, 0.332, 0.5386], ["Ga", 0.6665, 0.6676, 0.5386], ["Ga", 0.8323, 0.9978, 0.5385], ["Ga", 0.6674, 0.1674, 0.5378], ["Ga", 0.8327, 0.5, 0.5378], ["Ga", 0.0015, 0.8339, 0.539], ["Ga", 0.9998, 0.3317, 0.5381], ["N", 0.0, 0.5, 0.5253], ["N", 0.1667, 0.8333, 0.5253], ["N", 0.0, 0.0, 0.5253], ["N", 0.1667, 0.3333, 0.5253], ["N", 0.3333, 0.6667, 0.5253], ["N", 0.3333, 0.1667, 0.5253], ["N", 0.5, 0.5, 0.5253], ["N", 0.6667, 0.8333, 0.5253], ["N", 0.5, 0.0, 0.5253], ["N", 0.6667, 0.3333, 0.5253], ["N", 0.8333, 0.6667, 0.5253], ["N", 0.8333, 0.1667, 0.5253], ["Ga", 0.0, 0.5, 0.4839], ["Ga", 0.1667, 0.8333, 0.4839], ["Ga", 0.0, 0.0, 0.4839], ["Ga", 0.1667, 0.3333, 0.4839], ["Ga", 0.3333, 0.6667, 0.4839], ["Ga", 0.3333, 0.1667, 0.4839], ["Ga", 0.5, 0.5, 0.4839], ["Ga", 0.6667, 0.8333, 0.4839], ["Ga", 0.5, 0.0, 0.4839], ["Ga", 0.6667, 0.3333, 0.4839], ["Ga", 0.8333, 0.6667, 0.4839], ["Ga", 0.8333, 0.1667, 0.4839], ["N", 0.1667, 0.6667, 0.4704], ["N", 0.3333, 1.0, 0.4704], ["N", 0.1667, 0.1667, 0.4704], ["N", 0.3333, 0.5, 0.4704], ["N", 0.5, 0.8333, 0.4704], ["N", 0.5, 0.3333, 0.4704], ["N", 0.6667, 0.6667, 0.4704], ["N", 0.8333, 1.0, 0.4704], ["N", 0.6667, 0.1667, 0.4704], ["N", 0.8333, 0.5, 0.4704], ["N", 0.0, 0.8333, 0.4704], ["N", 1.0, 0.3333, 0.4704], ["Ga", 0.1667, 0.6667, 0.4289], ["Ga", 0.3333, 1.0, 0.4289], ["Ga", 0.1667, 0.1667, 0.4289], ["Ga", 0.3333, 0.5, 0.4289], ["Ga", 0.5, 0.8333, 0.4289], ["Ga", 0.5, 0.3333, 0.4289], ["Ga", 0.6667, 0.6667, 0.4289], ["Ga", 0.8333, 1.0, 0.4289], ["Ga", 0.6667, 0.1667, 0.4289], ["Ga", 0.8333, 0.5, 0.4289], ["Ga", 0.0, 0.8333, 0.4289], ["Ga", 1.0, 0.3333, 0.4289], ["N", 0.0, 0.5, 0.4154], ["N", 0.1667, 0.8333, 0.4154], ["N", 0.0, 0.0, 0.4154], ["N", 0.1667, 0.3333, 0.4154], ["N", 0.3333, 0.6667, 0.4154], ["N", 0.3333, 0.1667, 0.4154], ["N", 0.5, 0.5, 0.4154], ["N", 0.6667, 0.8333, 0.4154], ["N", 0.5, 0.0, 0.4154], ["N", 0.6667, 0.3333, 0.4154], ["N", 0.8333, 0.6667, 0.4154], ["N", 0.8333, 0.1667, 0.4154], ["Ga", 0.0, 0.5, 0.374], ["Ga", 0.1667, 0.8333, 0.374], ["Ga", 0.0, 0.0, 0.374], ["Ga", 0.1667, 0.3333, 0.374], ["Ga", 0.3333, 0.6667, 0.374], ["Ga", 0.3333, 0.1667, 0.374], ["Ga", 0.5, 0.5, 0.374], ["Ga", 0.6667, 0.8333, 0.374], ["Ga", 0.5, 0.0, 0.374], ["Ga", 0.6667, 0.3333, 0.374], ["Ga", 0.8333, 0.6667, 0.374], ["Ga", 0.8333, 0.1667, 0.374], ["N", 0.1667, 0.6667, 0.3604], ["N", 0.3333, 1.0, 0.3604], ["N", 0.1667, 0.1667, 0.3604], ["N", 0.3333, 0.5, 0.3604], ["N", 0.5, 0.8333, 0.3604], ["N", 0.5, 0.3333, 0.3604], ["N", 0.6667, 0.6667, 0.3604], ["N", 0.8333, 1.0, 0.3604], ["N", 0.6667, 0.1667, 0.3604], ["N", 0.8333, 0.5, 0.3604], ["N", 0.0, 0.8333, 0.3604], ["N", 1.0, 0.3333, 0.3604], ["H", 0.3333, 1.0, 0.3388], ["H", 0.1667, 0.1667, 0.3388], ["H", 0.3333, 0.5, 0.3388], ["H", 0.5, 0.8333, 0.3388], ["H", 0.6667, 0.6667, 0.3388], ["H", 0.6667, 0.1667, 0.3388], ["H", 0.8333, 0.5, 0.3388], ["H", 0.0, 0.8333, 0.3388], ["H", 1.0, 0.3333, 0.3388], ["Ga", 0.0023, 0.5062, 0.9977], ["Ga", 0.1633, 0.8328, 0.0035], ["Ga", 0.0019, 0.9999, 0.0028], ["Ga", 0.1708, 0.3399, 0.9989], ["Ga", 0.3384, 0.6691, 0.9989], ["Ga", 0.3322, 0.1685, 0.0001], ["Ga", 0.5051, 0.5053, 0.0002], ["Ga", 0.6698, 0.8422, 0.0005], ["Ga", 0.486, 0.9955, 0.998], ["Ga", 0.6795, 0.328, 0.0009], ["Ga", 0.8318, 0.6693, 0.0018], ["Ga", 0.8328, 0.1753, 0.9983], ["N", 0.1706, 0.6679, 0.0128], ["N", 0.3278, 0.0012, 0.0149], ["N", 0.168, 0.1725, 0.0134], ["N", 0.3362, 0.5026, 0.0139], ["N", 0.4997, 0.8363, 0.0129], ["N", 0.5075, 0.3346, 0.0111], ["N", 0.668, 0.6737, 0.0138], ["N", 0.8363, 0.0097, 0.014], ["N", 0.656, 0.1538, 0.014], ["N", 0.8344, 0.5008, 0.0141], ["N", 0.9992, 0.8319, 0.0162], ["N", 0.0025, 0.3391, 0.0122], ["Ga", 0.1671, 0.6657, 0.0547], ["Ga", 0.3336, 0.0005, 0.0555], ["Ga", 0.1671, 0.1681, 0.0549], ["Ga", 0.3333, 0.5004, 0.0548], ["Ga", 0.4998, 0.834, 0.0543], ["Ga", 0.5014, 0.3335, 0.0542], ["Ga", 0.6669, 0.6679, 0.0551], ["Ga", 0.8333, 0.0019, 0.055], ["Ga", 0.665, 0.1639, 0.0549], ["Ga", 0.834, 0.4999, 0.055], ["Ga", 0.9999, 0.833, 0.0564], ["Ga", 0.0003, 0.3339, 0.054], ["N", 0.0, 0.5, 0.0685], ["N", 0.1667, 0.8333, 0.0685], ["N", 0.0, 0.0, 0.0685], ["N", 0.1667, 0.3333, 0.0685], ["N", 0.3333, 0.6667, 0.0685], ["N", 0.3333, 0.1667, 0.0685], ["N", 0.5, 0.5, 0.0685], ["N", 0.6667, 0.8333, 0.0685], ["N", 0.5, 0.0, 0.0685], ["N", 0.6667, 0.3333, 0.0685], ["N", 0.8333, 0.6667, 0.0685], ["N", 0.8333, 0.1667, 0.0685], ["Ga", 0.0, 0.5, 0.1099], ["Ga", 0.1667, 0.8333, 0.1099], ["Ga", 0.0, 0.0, 0.1099], ["Ga", 0.1667, 0.3333, 0.1099], ["Ga", 0.3333, 0.6667, 0.1099], ["Ga", 0.3333, 0.1667, 0.1099], ["Ga", 0.5, 0.5, 0.1099], ["Ga", 0.6667, 0.8333, 0.1099], ["Ga", 0.5, 0.0, 0.1099], ["Ga", 0.6667, 0.3333, 0.1099], ["Ga", 0.8333, 0.6667, 0.1099], ["Ga", 0.8333, 0.1667, 0.1099], ["N", 0.1667, 0.6667, 0.1235], ["N", 0.3333, 1.0, 0.1235], ["N", 0.1667, 0.1667, 0.1235], ["N", 0.3333, 0.5, 0.1235], ["N", 0.5, 0.8333, 0.1235], ["N", 0.5, 0.3333, 0.1235], ["N", 0.6667, 0.6667, 0.1235], ["N", 0.8333, 1.0, 0.1235], ["N", 0.6667, 0.1667, 0.1235], ["N", 0.8333, 0.5, 0.1235], ["N", 0.0, 0.8333, 0.1235], ["N", 1.0, 0.3333, 0.1235], ["Ga", 0.1667, 0.6667, 0.1649], ["Ga", 0.3333, 1.0, 0.1649], ["Ga", 0.1667, 0.1667, 0.1649], ["Ga", 0.3333, 0.5, 0.1649], ["Ga", 0.5, 0.8333, 0.1649], ["Ga", 0.5, 0.3333, 0.1649], ["Ga", 0.6667, 0.6667, 0.1649], ["Ga", 0.8333, 1.0, 0.1649], ["Ga", 0.6667, 0.1667, 0.1649], ["Ga", 0.8333, 0.5, 0.1649], ["Ga", 0.0, 0.8333, 0.1649], ["Ga", 1.0, 0.3333, 0.1649], ["N", 0.0, 0.5, 0.1785], ["N", 0.1667, 0.8333, 0.1785], ["N", 0.0, 0.0, 0.1785], ["N", 0.1667, 0.3333, 0.1785], ["N", 0.3333, 0.6667, 0.1785], ["N", 0.3333, 0.1667, 0.1785], ["N", 0.5, 0.5, 0.1785], ["N", 0.6667, 0.8333, 0.1785], ["N", 0.5, 0.0, 0.1785], ["N", 0.6667, 0.3333, 0.1785], ["N", 0.8333, 0.6667, 0.1785], ["N", 0.8333, 0.1667, 0.1785], ["Ga", 0.0, 0.5, 0.2199], ["Ga", 0.1667, 0.8333, 0.2199], ["Ga", 0.0, 0.0, 0.2199], ["Ga", 0.1667, 0.3333, 0.2199], ["Ga", 0.3333, 0.6667, 0.2199], ["Ga", 0.3333, 0.1667, 0.2199], ["Ga", 0.5, 0.5, 0.2199], ["Ga", 0.6667, 0.8333, 0.2199], ["Ga", 0.5, 0.0, 0.2199], ["Ga", 0.6667, 0.3333, 0.2199], ["Ga", 0.8333, 0.6667, 0.2199], ["Ga", 0.8333, 0.1667, 0.2199], ["N", 0.1667, 0.6667, 0.2334], ["N", 0.3333, 1.0, 0.2334], ["N", 0.1667, 0.1667, 0.2334], ["N", 0.3333, 0.5, 0.2334], ["N", 0.5, 0.8333, 0.2334], ["N", 0.5, 0.3333, 0.2334], ["N", 0.6667, 0.6667, 0.2334], ["N", 0.8333, 1.0, 0.2334], ["N", 0.6667, 0.1667, 0.2334], ["N", 0.8333, 0.5, 0.2334], ["N", 0.0, 0.8333, 0.2334], ["N", 1.0, 0.3333, 0.2334], ["H", 0.3333, 1.0, 0.255], ["H", 0.1667, 0.1667, 0.255], ["H", 0.3333, 0.5, 0.255], ["H", 0.5, 0.8333, 0.255], ["H", 0.6667, 0.6667, 0.255], ["H", 0.6667, 0.1667, 0.255], ["H", 0.8333, 0.5, 0.255], ["H", 0.0, 0.8333, 0.255], ["H", 1.0, 0.3333, 0.255], ["Nb", 0.4675, 0.8562, 0.9327], ["Nb", 0.9954, 0.3874, 0.7485], ["O", 0.8895, 0.1882, 0.7367], ["O", 0.227, 0.2519, 0.6702], ["O", 0.7557, 0.3807, 0.9239], ["N", 0.104, 0.8017, 0.639], ["O", 0.2361, 0.0006, 0.9167], ["O", 0.6228, 0.0731, 0.7611], ["O", 0.4586, 0.6979, 0.8649], ["O", 0.6799, 0.3814, 0.8039], ["Si", 0.4386, 0.0628, 0.8364], ["Si", 0.2779, 0.9812, 0.9489], ["O", 0.4507, 0.2142, 0.8368], ["Si", 0.0545, 0.2594, 0.9367], ["N", 0.1723, 0.0088, 0.6916], ["O", 0.1242, 0.7448, 0.6957], ["Si", 0.606, 0.7729, 0.8822], ["O", 0.6957, 0.8926, 0.962], ["O", 0.6415, 0.7339, 0.6733], ["O", 0.9674, 0.3304, 0.9237], ["O", 0.1057, 0.374, 0.687], ["Nb", 0.1818, 0.2161, 0.7713], ["O", 0.8445, 0.6683, 0.9635], ["N", 0.7202, 0.7057, 0.8757], ["O", 0.433, 0.6552, 0.7526], ["O", 0.8313, 0.8415, 0.7784], ["O", 0.6855, 0.9344, 0.7249], ["Si", 0.8088, 0.118, 0.6605], ["O", 0.4895, 0.2167, 0.9016], ["O", 0.868, 0.9306, 0.9168], ["N", 0.0597, 0.7446, 0.808], ["Si", 0.9843, 0.4163, 0.6813], ["O", 0.1711, 0.3907, 0.631], ["O", 0.0497, 0.8224, 0.739], ["O", 0.5914, 0.859, 0.7897], ["N", 0.5035, 0.7545, 0.6287], ["O", 0.9312, 0.9122, 0.6301], ["Nb", 0.3002, 0.1974, 0.9057], ["O", 0.7037, 0.7115, 0.7294], ["N", 0.357, 0.3068, 0.7942], ["O", 0.3925, 0.3826, 0.9161], ["Si", 0.9499, 0.7994, 0.6482], ["O", 0.1351, 0.8275, 0.9612], ["O", 0.0697, 0.5534, 0.6598], ["O", 0.558, 0.7432, 0.9152], ["O", 0.2785, 0.6162, 0.7999], ["Si", 0.6377, 0.0517, 0.8816], ["O", 0.6905, 0.9405, 0.8726], ["O", 0.9674, 0.9417, 0.9661], ["Nb", 0.1212, 0.7759, 0.8444], ["O", 0.9014, 0.0731, 0.6801], ["O", 0.5515, 0.5278, 0.6352], ["N", 0.5716, 0.3483, 0.7392], ["Si", 0.5028, 0.8992, 0.6476], ["N", 0.9962, 0.54, 0.9575], ["O", 0.2425, 0.4222, 0.8354], ["O", 0.8618, 0.6192, 0.7735], ["O", 0.1071, 0.026, 0.7829], ["Si", 0.3056, 0.6685, 0.767], ["Nb", 0.5558, 0.3938, 0.7786], ["Nb", 0.3626, 0.3361, 0.8363], ["O", 0.1189, 0.1884, 0.9163], ["O", 0.4857, 0.0318, 0.8063], ["Nb", 0.324, 0.0375, 0.6639], ["O", 0.614, 0.0252, 0.9152], ["O", 0.499, 0.5262, 0.9621], ["N", 0.4146, 0.9605, 0.9597], ["Si", 0.5138, 0.6401, 0.6531], ["O", 0.6655, 0.3659, 0.6296], ["N", 0.1889, 0.372, 0.9585], ["Si", 0.6934, 0.5575, 0.8569], ["O", 0.9527, 0.9747, 0.722], ["O", 0.3677, 0.6789, 0.9592], ["O", 0.8273, 0.5947, 0.8373], ["O", 0.7218, 0.2228, 0.8795], ["O", 0.9212, 0.1368, 0.9556], ["N", 0.914, 0.7927, 0.6831], ["N", 0.5943, 0.5748, 0.7828], ["Si", 0.059, 0.8424, 0.7047], ["Nb", 0.8981, 0.8055, 0.8958], ["O", 0.2973, 0.1264, 0.9622], ["N", 0.3414, 0.8421, 0.6615], ["Si", 0.1839, 0.5311, 0.827], ["Nb", 0.6315, 0.3125, 0.706], ["Si", 0.1654, 0.7258, 0.6638], ["O", 0.5192, 0.0229, 0.6269], ["O", 0.5369, 0.494, 0.8424], ["Nb", 0.3555, 0.5105, 0.9389], ["O", 0.2622, 0.2143, 0.8675], ["N", 0.3109, 0.1143, 0.6323], ["Nb", 0.7803, 0.8504, 0.7027], ["O", 0.9286, 0.4374, 0.7113], ["O", 0.0178, 0.4691, 0.82], ["Si", 0.9839, 0.6825, 0.95], ["O", 0.4757, 0.1914, 0.6843], ["O", 0.2717, 0.9516, 0.8404], ["N", 0.8744, 0.3915, 0.7717], ["N", 0.208, 0.2321, 0.7324], ["Si", 0.6574, 0.3089, 0.8965], ["O", 0.8426, 0.1173, 0.6278], ["O", 0.6827, 0.4431, 0.8786], ["O", 0.8204, 0.6421, 0.6334], ["Si", 0.2216, 0.3902, 0.6629], ["Si", 0.5154, 0.949, 0.7818], ["Si", 0.3143, 0.6689, 0.882], ["Nb", 0.099, 0.1351, 0.7012], ["Si", 0.6821, 0.4961, 0.6467], ["O", 0.6767, 0.171, 0.7115], ["Si", 0.8549, 0.9673, 0.9504], ["O", 0.965, 0.7052, 0.9159], ["O", 0.3661, 0.5383, 0.6679], ["O", 0.8522, 0.2838, 0.6658], ["Si", 0.7218, 0.0904, 0.7344], ["O", 0.6464, 0.9883, 0.6665], ["O", 0.1643, 0.5737, 0.7495], ["Nb", 0.8833, 0.5147, 0.8025], ["O", 0.5085, 0.0149, 0.8604], ["O", 0.3648, 0.8379, 0.7673], ["N", 0.2007, 0.6489, 0.8542], ["O", 0.6892, 0.4759, 0.6798], ["Nb", 0.6245, 0.7358, 0.7654], ["O", 0.0223, 0.8568, 0.8665], ["O", 0.0876, 0.3122, 0.7764], ["N", 0.3407, 0.8022, 0.9044], ["Nb", 0.9865, 0.8237, 0.7759], ["O", 0.2732, 0.5375, 0.9034], ["O", 0.7902, 0.284, 0.9702], ["Si", 0.8785, 0.3829, 0.9427]]}, "structure_after_r2scan": {"lattice_angstrom": [[9.567, 5.524, 0.0], [-9.567, 5.524, 0.0], [0.0, 0.0, 47.246]], "sites_fractional": [["Ga", 0.0026, 0.4994, 0.5942], ["Ga", 0.1621, 0.8313, 0.597], ["Ga", 0.9941, 0.9922, 0.5933], ["Ga", 0.1664, 0.3334, 0.5952], ["Ga", 0.3533, 0.6736, 0.595], ["Ga", 0.3272, 0.1626, 0.5954], ["Ga", 0.5032, 0.4995, 0.5929], ["Ga", 0.6602, 0.8405, 0.5959], ["Ga", 0.4936, 0.0036, 0.5899], ["Ga", 0.6664, 0.3349, 0.5923], ["Ga", 0.8334, 0.6684, 0.5914], ["Ga", 0.8223, 0.1525, 0.5934], ["N", 0.1747, 0.6652, 0.5837], ["N", 0.3225, 0.9964, 0.5792], ["N", 0.1609, 0.1654, 0.5815], ["N", 0.3364, 0.5002, 0.581], ["N", 0.5018, 0.8415, 0.5777], ["N", 0.4967, 0.3317, 0.5802], ["N", 0.6661, 0.6708, 0.5809], ["N", 0.8318, 0.9935, 0.5785], ["N", 0.6652, 0.1699, 0.5795], ["N", 0.8392, 0.5027, 0.5802], ["N", 0.001, 0.8297, 0.5789], ["N", 0.9936, 0.328, 0.5827], ["Ga", 0.1687, 0.6679, 0.5402], ["Ga", 0.3307, 0.9991, 0.5387], ["Ga", 0.1659, 0.1662, 0.5397], ["Ga", 0.3338, 0.5003, 0.5392], ["Ga", 0.5009, 0.8343, 0.5379], ["Ga", 0.4985, 0.3324, 0.5389], ["Ga", 0.6666, 0.6685, 0.5391], ["Ga", 0.8326, 0.998, 0.5383], ["Ga", 0.6668, 0.167, 0.5384], ["Ga", 0.8346, 0.5005, 0.5386], ["Ga", 0.0011, 0.8336, 0.5385], ["Ga", 0.999, 0.3323, 0.5396], ["N", 0.0, 0.5, 0.5253], ["N", 0.1667, 0.8333, 0.5253], ["N", 0.0, 0.0, 0.5253], ["N", 0.1667, 0.3333, 0.5253], ["N", 0.3333, 0.6667, 0.5253], ["N", 0.3333, 0.1667, 0.5253], ["N", 0.5, 0.5, 0.5253], ["N", 0.6667, 0.8333, 0.5253], ["N", 0.5, 0.0, 0.5253], ["N", 0.6667, 0.3333, 0.5253], ["N", 0.8333, 0.6667, 0.5253], ["N", 0.8333, 0.1667, 0.5253], ["Ga", 0.0, 0.5, 0.4839], ["Ga", 0.1667, 0.8333, 0.4839], ["Ga", 0.0, 0.0, 0.4839], ["Ga", 0.1667, 0.3333, 0.4839], ["Ga", 0.3333, 0.6667, 0.4839], ["Ga", 0.3333, 0.1667, 0.4839], ["Ga", 0.5, 0.5, 0.4839], ["Ga", 0.6667, 0.8333, 0.4839], ["Ga", 0.5, 0.0, 0.4839], ["Ga", 0.6667, 0.3333, 0.4839], ["Ga", 0.8333, 0.6667, 0.4839], ["Ga", 0.8333, 0.1667, 0.4839], ["N", 0.1667, 0.6667, 0.4704], ["N", 0.3333, 1.0, 0.4704], ["N", 0.1667, 0.1667, 0.4704], ["N", 0.3333, 0.5, 0.4704], ["N", 0.5, 0.8333, 0.4704], ["N", 0.5, 0.3333, 0.4704], ["N", 0.6667, 0.6667, 0.4704], ["N", 0.8333, 1.0, 0.4704], ["N", 0.6667, 0.1667, 0.4704], ["N", 0.8333, 0.5, 0.4704], ["N", 0.0, 0.8333, 0.4704], ["N", 1.0, 0.3333, 0.4704], ["Ga", 0.1667, 0.6667, 0.4289], ["Ga", 0.3333, 1.0, 0.4289], ["Ga", 0.1667, 0.1667, 0.4289], ["Ga", 0.3333, 0.5, 0.4289], ["Ga", 0.5, 0.8333, 0.4289], ["Ga", 0.5, 0.3333, 0.4289], ["Ga", 0.6667, 0.6667, 0.4289], ["Ga", 0.8333, 1.0, 0.4289], ["Ga", 0.6667, 0.1667, 0.4289], ["Ga", 0.8333, 0.5, 0.4289], ["Ga", 0.0, 0.8333, 0.4289], ["Ga", 1.0, 0.3333, 0.4289], ["N", 0.0, 0.5, 0.4154], ["N", 0.1667, 0.8333, 0.4154], ["N", 0.0, 0.0, 0.4154], ["N", 0.1667, 0.3333, 0.4154], ["N", 0.3333, 0.6667, 0.4154], ["N", 0.3333, 0.1667, 0.4154], ["N", 0.5, 0.5, 0.4154], ["N", 0.6667, 0.8333, 0.4154], ["N", 0.5, 0.0, 0.4154], ["N", 0.6667, 0.3333, 0.4154], ["N", 0.8333, 0.6667, 0.4154], ["N", 0.8333, 0.1667, 0.4154], ["Ga", 0.0, 0.5, 0.374], ["Ga", 0.1667, 0.8333, 0.374], ["Ga", 0.0, 0.0, 0.374], ["Ga", 0.1667, 0.3333, 0.374], ["Ga", 0.3333, 0.6667, 0.374], ["Ga", 0.3333, 0.1667, 0.374], ["Ga", 0.5, 0.5, 0.374], ["Ga", 0.6667, 0.8333, 0.374], ["Ga", 0.5, 0.0, 0.374], ["Ga", 0.6667, 0.3333, 0.374], ["Ga", 0.8333, 0.6667, 0.374], ["Ga", 0.8333, 0.1667, 0.374], ["N", 0.1667, 0.6667, 0.3604], ["N", 0.3333, 1.0, 0.3604], ["N", 0.1667, 0.1667, 0.3604], ["N", 0.3333, 0.5, 0.3604], ["N", 0.5, 0.8333, 0.3604], ["N", 0.5, 0.3333, 0.3604], ["N", 0.6667, 0.6667, 0.3604], ["N", 0.8333, 1.0, 0.3604], ["N", 0.6667, 0.1667, 0.3604], ["N", 0.8333, 0.5, 0.3604], ["N", 0.0, 0.8333, 0.3604], ["N", 1.0, 0.3333, 0.3604], ["H", 0.3333, 1.0, 0.3388], ["H", 0.1667, 0.1667, 0.3388], ["H", 0.3333, 0.5, 0.3388], ["H", 0.5, 0.8333, 0.3388], ["H", 0.6667, 0.6667, 0.3388], ["H", 0.6667, 0.1667, 0.3388], ["H", 0.8333, 0.5, 0.3388], ["H", 0.0, 0.8333, 0.3388], ["H", 1.0, 0.3333, 0.3388], ["Ga", 0.003, 0.5043, 0.9979], ["Ga", 0.1641, 0.8316, 0.0033], ["Ga", 0.0023, 0.9985, 0.0028], ["Ga", 0.1719, 0.3382, 0.9986], ["Ga", 0.3398, 0.6677, 0.9987], ["Ga", 0.3328, 0.1661, 0.0001], ["Ga", 0.506, 0.5041, 0.0003], ["Ga", 0.6716, 0.8415, 0.0002], ["Ga", 0.4873, 0.994, 0.9979], ["Ga", 0.6798, 0.3272, 0.001], ["Ga", 0.8334, 0.6681, 0.0018], ["Ga", 0.8337, 0.1744, 0.9987], ["N", 0.1719, 0.667, 0.0128], ["N", 0.3288, 0.9993, 0.0149], ["N", 0.1689, 0.1709, 0.0133], ["N", 0.337, 0.5015, 0.0138], ["N", 0.5014, 0.8352, 0.0128], ["N", 0.5076, 0.3331, 0.0112], ["N", 0.6695, 0.673, 0.0137], ["N", 0.8373, 0.0091, 0.014], ["N", 0.657, 0.1535, 0.0142], ["N", 0.8352, 0.4993, 0.0141], ["N", 0.0003, 0.8309, 0.0162], ["N", 0.0043, 0.3382, 0.0124], ["Ga", 0.1674, 0.6657, 0.0545], ["Ga", 0.3336, 0.0002, 0.0554], ["Ga", 0.1671, 0.1681, 0.0547], ["Ga", 0.3332, 0.5003, 0.0546], ["Ga", 0.5, 0.834, 0.0542], ["Ga", 0.5014, 0.3332, 0.0541], ["Ga", 0.667, 0.668, 0.0549], ["Ga", 0.8334, 0.0018, 0.0549], ["Ga", 0.6649, 0.1638, 0.0549], ["Ga", 0.834, 0.4998, 0.055], ["Ga", 0.0, 0.8329, 0.0563], ["Ga", 0.0007, 0.334, 0.054], ["N", 0.0, 0.5, 0.0685], ["N", 0.1667, 0.8333, 0.0685], ["N", 0.0, 0.0, 0.0685], ["N", 0.1667, 0.3333, 0.0685], ["N", 0.3333, 0.6667, 0.0685], ["N", 0.3333, 0.1667, 0.0685], ["N", 0.5, 0.5, 0.0685], ["N", 0.6667, 0.8333, 0.0685], ["N", 0.5, 0.0, 0.0685], ["N", 0.6667, 0.3333, 0.0685], ["N", 0.8333, 0.6667, 0.0685], ["N", 0.8333, 0.1667, 0.0685], ["Ga", 0.0, 0.5, 0.1099], ["Ga", 0.1667, 0.8333, 0.1099], ["Ga", 0.0, 0.0, 0.1099], ["Ga", 0.1667, 0.3333, 0.1099], ["Ga", 0.3333, 0.6667, 0.1099], ["Ga", 0.3333, 0.1667, 0.1099], ["Ga", 0.5, 0.5, 0.1099], ["Ga", 0.6667, 0.8333, 0.1099], ["Ga", 0.5, 0.0, 0.1099], ["Ga", 0.6667, 0.3333, 0.1099], ["Ga", 0.8333, 0.6667, 0.1099], ["Ga", 0.8333, 0.1667, 0.1099], ["N", 0.1667, 0.6667, 0.1235], ["N", 0.3333, 1.0, 0.1235], ["N", 0.1667, 0.1667, 0.1235], ["N", 0.3333, 0.5, 0.1235], ["N", 0.5, 0.8333, 0.1235], ["N", 0.5, 0.3333, 0.1235], ["N", 0.6667, 0.6667, 0.1235], ["N", 0.8333, 1.0, 0.1235], ["N", 0.6667, 0.1667, 0.1235], ["N", 0.8333, 0.5, 0.1235], ["N", 0.0, 0.8333, 0.1235], ["N", 1.0, 0.3333, 0.1235], ["Ga", 0.1667, 0.6667, 0.1649], ["Ga", 0.3333, 1.0, 0.1649], ["Ga", 0.1667, 0.1667, 0.1649], ["Ga", 0.3333, 0.5, 0.1649], ["Ga", 0.5, 0.8333, 0.1649], ["Ga", 0.5, 0.3333, 0.1649], ["Ga", 0.6667, 0.6667, 0.1649], ["Ga", 0.8333, 1.0, 0.1649], ["Ga", 0.6667, 0.1667, 0.1649], ["Ga", 0.8333, 0.5, 0.1649], ["Ga", 0.0, 0.8333, 0.1649], ["Ga", 1.0, 0.3333, 0.1649], ["N", 0.0, 0.5, 0.1785], ["N", 0.1667, 0.8333, 0.1785], ["N", 0.0, 0.0, 0.1785], ["N", 0.1667, 0.3333, 0.1785], ["N", 0.3333, 0.6667, 0.1785], ["N", 0.3333, 0.1667, 0.1785], ["N", 0.5, 0.5, 0.1785], ["N", 0.6667, 0.8333, 0.1785], ["N", 0.5, 0.0, 0.1785], ["N", 0.6667, 0.3333, 0.1785], ["N", 0.8333, 0.6667, 0.1785], ["N", 0.8333, 0.1667, 0.1785], ["Ga", 0.0, 0.5, 0.2199], ["Ga", 0.1667, 0.8333, 0.2199], ["Ga", 0.0, 0.0, 0.2199], ["Ga", 0.1667, 0.3333, 0.2199], ["Ga", 0.3333, 0.6667, 0.2199], ["Ga", 0.3333, 0.1667, 0.2199], ["Ga", 0.5, 0.5, 0.2199], ["Ga", 0.6667, 0.8333, 0.2199], ["Ga", 0.5, 0.0, 0.2199], ["Ga", 0.6667, 0.3333, 0.2199], ["Ga", 0.8333, 0.6667, 0.2199], ["Ga", 0.8333, 0.1667, 0.2199], ["N", 0.1667, 0.6667, 0.2334], ["N", 0.3333, 1.0, 0.2334], ["N", 0.1667, 0.1667, 0.2334], ["N", 0.3333, 0.5, 0.2334], ["N", 0.5, 0.8333, 0.2334], ["N", 0.5, 0.3333, 0.2334], ["N", 0.6667, 0.6667, 0.2334], ["N", 0.8333, 1.0, 0.2334], ["N", 0.6667, 0.1667, 0.2334], ["N", 0.8333, 0.5, 0.2334], ["N", 0.0, 0.8333, 0.2334], ["N", 1.0, 0.3333, 0.2334], ["H", 0.3333, 1.0, 0.255], ["H", 0.1667, 0.1667, 0.255], ["H", 0.3333, 0.5, 0.255], ["H", 0.5, 0.8333, 0.255], ["H", 0.6667, 0.6667, 0.255], ["H", 0.6667, 0.1667, 0.255], ["H", 0.8333, 0.5, 0.255], ["H", 0.0, 0.8333, 0.255], ["H", 1.0, 0.3333, 0.255], ["Nb", 0.4761, 0.8523, 0.9329], ["Nb", 0.0265, 0.3853, 0.7464], ["O", 0.8998, 0.1967, 0.7326], ["O", 0.2106, 0.2486, 0.6772], ["O", 0.7576, 0.3744, 0.9243], ["N", 0.0969, 0.7913, 0.6354], ["O", 0.2372, 0.9953, 0.9167], ["O", 0.6442, 0.0773, 0.7606], ["O", 0.4738, 0.6934, 0.865], ["O", 0.7005, 0.3777, 0.8018], ["Si", 0.4567, 0.0606, 0.8359], ["Si", 0.2805, 0.9766, 0.9488], ["O", 0.4715, 0.2129, 0.8378], ["Si", 0.0593, 0.2555, 0.936], ["N", 0.2119, 0.9741, 0.6908], ["O", 0.0821, 0.6819, 0.6894], ["Si", 0.62, 0.7708, 0.8826], ["O", 0.6989, 0.8903, 0.9617], ["O", 0.6435, 0.7297, 0.6734], ["O", 0.9726, 0.3279, 0.9236], ["O", 0.0978, 0.4012, 0.6841], ["Nb", 0.2099, 0.2003, 0.7719], ["O", 0.8471, 0.6651, 0.9636], ["N", 0.7362, 0.7064, 0.8754], ["O", 0.4524, 0.657, 0.7516], ["O", 0.8499, 0.8335, 0.7777], ["O", 0.7065, 0.9307, 0.7273], ["Si", 0.7522, 0.0727, 0.6584], ["O", 0.4946, 0.2113, 0.9021], ["O", 0.8739, 0.925, 0.9164], ["N", 0.0708, 0.7352, 0.8066], ["Si", 0.9538, 0.3921, 0.6722], ["O", 0.1798, 0.3782, 0.6324], ["O", 0.0581, 0.8084, 0.7353], ["O", 0.6151, 0.8605, 0.7885], ["N", 0.5001, 0.7368, 0.6282], ["O", 0.942, 0.9246, 0.6292], ["Nb", 0.3059, 0.1932, 0.9051], ["O", 0.7295, 0.7188, 0.7278], ["N", 0.379, 0.2998, 0.7947], ["O", 0.3976, 0.3761, 0.9165], ["Si", 0.9551, 0.8053, 0.6461], ["O", 0.1366, 0.8235, 0.9613], ["O", 0.0209, 0.5179, 0.6462], ["O", 0.5686, 0.7398, 0.9155], ["O", 0.2847, 0.608, 0.7972], ["Si", 0.6452, 0.0474, 0.8822], ["O", 0.701, 0.9386, 0.8733], ["O", 0.9682, 0.9375, 0.9664], ["Nb", 0.14, 0.7735, 0.8426], ["O", 0.8353, 0.0166, 0.6762], ["O", 0.549, 0.5194, 0.635], ["N", 0.6137, 0.3548, 0.7382], ["Si", 0.4642, 0.8544, 0.6472], ["N", 0.9978, 0.5361, 0.9577], ["O", 0.26, 0.4197, 0.8337], ["O", 0.878, 0.609, 0.7718], ["O", 0.1247, 0.0114, 0.783], ["Si", 0.3235, 0.6702, 0.765], ["Nb", 0.578, 0.3936, 0.7769], ["Nb", 0.383, 0.335, 0.8359], ["O", 0.1242, 0.1854, 0.9154], ["O", 0.5185, 0.0342, 0.8072], ["Nb", 0.3631, 0.0484, 0.6602], ["O", 0.6237, 0.0221, 0.9159], ["O", 0.5022, 0.5214, 0.9623], ["N", 0.4167, 0.955, 0.9596], ["Si", 0.5133, 0.6298, 0.6541], ["O", 0.6789, 0.3702, 0.6299], ["N", 0.1929, 0.3675, 0.9582], ["Si", 0.7091, 0.5565, 0.8568], ["O", 0.9861, 0.0031, 0.7194], ["O", 0.3719, 0.6733, 0.9593], ["O", 0.8412, 0.5871, 0.8374], ["O", 0.7272, 0.2186, 0.8797], ["O", 0.9268, 0.1329, 0.9548], ["N", 0.933, 0.8046, 0.6813], ["N", 0.6128, 0.5727, 0.7803], ["Si", 0.0696, 0.8126, 0.7012], ["Nb", 0.9165, 0.8098, 0.8946], ["O", 0.2989, 0.1205, 0.9624], ["N", 0.3061, 0.7651, 0.6592], ["Si", 0.2007, 0.5274, 0.8257], ["Nb", 0.6632, 0.3196, 0.7044], ["Si", 0.1368, 0.6885, 0.6571], ["O", 0.4494, 0.9742, 0.6278], ["O", 0.5556, 0.4956, 0.8412], ["Nb", 0.361, 0.5062, 0.9385], ["O", 0.2756, 0.2129, 0.8667], ["N", 0.322, 0.1365, 0.6339], ["Nb", 0.7977, 0.856, 0.7], ["O", 0.8776, 0.412, 0.6995], ["O", 0.031, 0.4619, 0.8209], ["Si", 0.9853, 0.6784, 0.9498], ["O", 0.4948, 0.1989, 0.6811], ["O", 0.2884, 0.9479, 0.8362], ["N", 0.9179, 0.3988, 0.7711], ["N", 0.2799, 0.2067, 0.7359], ["Si", 0.6622, 0.3046, 0.8964], ["O", 0.7384, 0.0373, 0.6244], ["O", 0.6892, 0.4405, 0.8791], ["O", 0.8157, 0.6498, 0.6328], ["Si", 0.2166, 0.3876, 0.6655], ["Si", 0.5392, 0.9512, 0.7813], ["Si", 0.3284, 0.6658, 0.8813], ["Nb", 0.1642, 0.1106, 0.7056], ["Si", 0.6848, 0.498, 0.6465], ["O", 0.6742, 0.1511, 0.7087], ["Si", 0.8583, 0.9632, 0.9497], ["O", 0.9675, 0.7004, 0.9157], ["O", 0.3705, 0.525, 0.6704], ["O", 0.8415, 0.2456, 0.657], ["Si", 0.7335, 0.0884, 0.7326], ["O", 0.5864, 0.9672, 0.6679], ["O", 0.1871, 0.58, 0.7454], ["Nb", 0.9023, 0.5107, 0.8024], ["O", 0.5127, 0.0072, 0.8617], ["O", 0.3854, 0.8402, 0.7677], ["N", 0.2206, 0.6483, 0.8527], ["O", 0.688, 0.4822, 0.6794], ["Nb", 0.6445, 0.7381, 0.7631], ["O", 0.0428, 0.8523, 0.8656], ["O", 0.1199, 0.3064, 0.7696], ["N", 0.3529, 0.7964, 0.9042], ["Nb", 0.9988, 0.8096, 0.7735], ["O", 0.2827, 0.5329, 0.9027], ["O", 0.795, 0.2804, 0.9703], ["Si", 0.8822, 0.3785, 0.9427]]}, "definitions": "The barrier for holes is the channel's valence edge less the insulator's, and that for electrons is the insulator's conduction edge less the channel's. By our own rule, the glass's valence edge passes over one filled level for every 20 anions, which in oxides usually puts it 0.2 to 0.7 eV under the highest, and with nitrogen can put it further. Its conduction edge passes over up to as many empty levels that are spread over fewer than ten atoms.", "run_times": ["r²SCAN and HSE06 on the channel's crystal (4 atoms): 11 s on 16 vCPUs (Intel Xeon).", "melt, quench and vibrations of the glass with PET-MAD, 6 runs (111 atoms): 1,052 to 2,644 s each on 4 vCPUs (AMD EPYC, Intel Xeon).", "r²SCAN relaxation of the glass in the DFT code, 6 runs (111 atoms): 188 to 698 s each on 16 vCPUs (AMD EPYC).", "levels of the glass in the DFT code, once with HSE06 and twice with dielectric-dependent PBE0, 6 runs (111 atoms): 223 to 380 s each on 16 vCPUs (AMD EPYC).", "melt and quench of the insulator on the channel with PET-MAD, 10 runs (296 atoms): 848 to 4,477 s each on 16 vCPUs (AMD EPYC, Intel Xeon).", "r²SCAN relaxation of the stack in the DFT code, 10 runs (386 atoms): 405 to 995 s each on 16 vCPUs (AMD EPYC, Intel Xeon)."]}